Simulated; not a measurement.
{"formula": "SrBi2O4", "space_group": "I4_1", "property": "lattice thermal conductivity", "of": {"temperature_K": 300}, "method": {"name": "the phonons' Boltzmann equation with three-phonon, four-phonon and isotope scattering, and wave-like tunnelling between branches, on forces from r²SCAN", "program": "The DFT code, phono3py 4.13 and FourPhonon 1.3, with our own scripts for the force constants", "known_error": "In our tests near 300 K, some in PBEsol, crystals that were too anharmonic for this method or had imaginary modes came out at 0.3 to 4 times the measured value."}, "notes": ["The crystal is taken as perfectly ordered, and any mixing of its elements on one kind of site, as in a solid solution, would usually lower the conductivity, and greatly if their masses differ widely.", "Wavevectors q are in the reciprocal axes of the conventional cell.", "The vibrations are calculated without spin–orbit coupling, which can shift them with such heavy atoms.", "The remaining notes are on the crystal's structure and ground state.", "With spin–orbit coupling a gap in r²SCAN is usually too narrow, so it needn't be nearer the real one than the gap without."], "caution": "Some of these results are doubtful; see the notes after them.", "structure": {"cell": {"a": 6.901, "c": 11.013}, "sites": [["Sr", "4a", 0, 0, 0], ["Bi", "8b", 0.0454, 0.2527, 0.621], ["O", "8b", -0.0065, 0.295, 0.862], ["O", "8b", 0.142, 0.3278, 0.4376]], "relaxed_in": "r²SCAN", "starting_structure": "a calculated one from the Alexandria database"}, "values": {"conductivity_W_per_m_K": null}, "ground_state": {"method": "r²SCAN", "program": "dft", "energy_above_hull_meV_per_atom": 113, "magnetic_order": "none"}, "notes_on_the_results": {"notes": ["The conductivity isn't settled, since at 300 K the calculated widths of its phonons are on average 9.9% of their frequencies, and we trust this perturbation theory only up to 8%. The fitted force constants give no imaginary phonon.", "The solution itself came to 0.80 W/(m K), as a mean over directions. That and the figures below may be far off, and count as no values. In our tests, crystals that were too anharmonic mostly came out at 0.4 to 0.9 times their measured conductivities, but CuI at 4 times. The force constants were fitted to the forces in 100 randomly displaced supercells, with Born charges found by perturbation theory with r²SCAN.", "By direction, the solution came to 0.76 W/(m K) in the plane of a and b, and 0.88 along c.", "The heat capacity is 1.92 MJ/(m³ K). In displacements as large as classical thermal motion's, the cubic forces are 18% of the harmonic ones. The strongest bonds set that figure, which says little of a loosely held atom. Over all the modes, most of which carry little heat, the phonons' widths are on average 9.9% of their frequencies. Four-phonon collisions make 16% of the scattering of those that carry the heat.", "Half of the heat is carried by phonons below 29 cm⁻¹, and nine tenths below 300, in a spectrum that reaches 571. Half is carried by free paths of over 6.1 nm, in modes that hold 0.86% of the heat capacity. Half is carried by phonons that are faster than 1.5 km/s, and half by those that live longer than 3.2 ps. These medians follow whichever modes still carry the heat, so more scattering can raise them.", "By frequency, in steps of 50 cm⁻¹ from zero, the shares of the heat are 70, 9, 5, 2, 3, 1, 1, 2, 1 and 2%, with 4% above 500. By branch, counted from the lowest at each wavevector, the first 6 carry 15, 29, 26, 2, 2 and 1%, and the other 36 together 24%.", "These are the 8 modes with the largest shares of the heat on this mesh of 490 wavevectors, each with its number of equivalent wavevectors, its frequency, speed and lifetime, and their joint share: branch 3 at q = (1/7, 0, 1/5), ×8, 28 cm⁻¹, 2.9 km/s, 7.9 ps, 6.5%; branch 3 at q = (1/7, 0, 0), ×4, 21 cm⁻¹, 3.0 km/s, 8.8 ps, 4.8%; branch 2 at q = (1/7, 1/7, 0), ×4, 15 cm⁻¹, 1.6 km/s, 34 ps, 4.5%; branch 3 at q = (0, 0, 1/5), ×2, 23 cm⁻¹, 3.7 km/s, 12 ps, 4.4%; branch 2 at q = (0, 0, 1/5), ×2, 7 cm⁻¹, 1.3 km/s, 61 ps, 2.8%; branch 2 at q = (1/7, 0, 0), ×4, 13 cm⁻¹, 2.0 km/s, 10 ps, 2.4%; branch 2 at q = (1/7, 0, 1/5), ×8, 16 cm⁻¹, 1.7 km/s, 7.8 ps, 2.4%; branch 1 at q = (1/7, 0, 0), ×4, 7 cm⁻¹, 1.1 km/s, 27 ps, 2.0%. The modes nearest Γ also stand for the longer waves that the mesh misses, so their shares, and those of the lowest frequencies, depend on the mesh. The four-phonon rates are sampled at random, so the lifetime and share of a mode that is scattered mostly that way can be far off.", "It would be 10% higher without four-phonon scattering, the same with one isotope of each element, and the same by relaxation times, which treat every collision as resisting the flow. Tunnelling between modes gives 50% of it, or 0.40 W/(m K), which is left out of the shares of the heat above. Our own correction for the longest sound waves, which phono3py's mesh samples poorly, gives 7% of the conductivity. In grains of 100 nm, whose walls scatter every phonon, it is 0.75 W/(m K), or 94% as much. That includes 0.40 W/(m K) of tunnelling, which was calculated again with the walls' scattering added to the modes' widths. Of the heat in those grains, tunnelling aside, half is carried below 33 cm⁻¹ and nine tenths below 361, and the lowest three branches carry 66%. With tunnelling, the conductivity within such a grain is 0.72 W/(m K) along a, 0.72 along b and 0.81 along c. Tunnelling isn't calculated again for the mean values without four-phonon scattering and with one isotope of each element, but is held at 0.40 W/(m K).", "By the fitted force constants, the lowest optical mode at Γ is 55 cm⁻¹, with 83% of its kinetic energy on Bi; and the lowest mode of the waves that double the cell, at q = (1/2, 1/2, 0), is 27 cm⁻¹, moving the atoms mostly along c, with 75% of its kinetic energy on Bi, 14% on O and 11% on Sr. Under 40 cm⁻¹ the fit can be off by tens of cm⁻¹, and can hide a weak instability. A mode can be low because its atoms are heavy, so these shares needn't show which atom is held most loosely.", "At 300 K its phonons are strongly damped. Heat then also shifts their frequencies, which is left out, and can change the value by a third or more.", "A separate calculation of its harmonic spectrum, by frozen waves, found no imaginary mode at its own wavevectors.", "The remaining notes are on the crystal's structure and ground state.", "The crystal's relaxation moved far from the starting structure.", "The crystal lies 113 meV per atom above another structure of this formula, one from the Materials Project in space group C2/m.", "Without spin–orbit coupling, a wide gap in r²SCAN of an oxide of Bi is typically within about 10% of the measured edge of absorption."]}, "run_times": {"this_property": ["Drawing of randomly displaced supercells: 2 s on 4 vCPUs (AMD EPYC).", "r²SCAN single point, 30 runs: from 8 s (70 atoms, 4 k-points) to 24 s (70 atoms, 9 k-points) on 16 vCPUs, summing to 5.9 min.", "r²SCAN single point, 74 runs: from 14 s (42 atoms, 4 k-points) to 28 s (56 atoms, 4 k-points) on 4 vCPUs (AMD EPYC), summing to 25 min.", "r²SCAN DFPT permittivity and Born charges with their ground state (14 atoms, 4×4×4 k-mesh, further k-points of its own for the field's response): 18 s on 16 vCPUs (AMD EPYC).", "phono3py and FourPhonon, phonon Boltzmann transport with three-phonon scattering and randomly sampled four-phonon processes, after a fit of force constants to given forces (14 atoms, 490 three-phonon q-points): 5.5 min on 16 vCPUs (AMD EPYC).", "Together these used 4.8 vCPU-hours."]}}